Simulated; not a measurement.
{"property": "adsorption energy", "adsorbate": "NbCl5", "adsorbate_name": "niobium pentachloride", "adsorbate_formula": "Cl5Nb", "surface": "α-quartz SiO₂(0001) with 9.7 geminal silanols per nm²", "series": ["Adsorption of the compounds MCl5 on α-quartz SiO₂(0001) with 9.7 geminal silanols per nm², changing the central atom M", "Adsorption of NbCl5 on hydroxylated SiO₂, changing its form and face"], "definition": "The energy of the slab with one adsorbate, less those of the relaxed clean slab and the free adsorbate, so that a negative one means binding. It has no zero-point, thermal or spin–orbit term.", "method": "Plane-wave PAW DFT, with a dipole correction and Gaussian smearing of 0.01 eV, extrapolated to none. r²SCAN+rVV10 relaxed the slabs at a cutoff of 570 eV with the Γ point. rev-vdW-DF2, RPBE-D3, HSE06-D3 and ωB97M-V are self-consistent single points on those structures, at 510 eV (570 for ωB97M-V). D3 is the dftd3 library's, with zero damping for RPBE and Becke–Johnson damping for HSE06. The free adsorbate is in a box, at Γ. The DFT code's cutoffs are the middle of a smooth edge, and its single points have its search for lower electronic states. The slab's runs have no spin, and that with the adsorbate was tested for a magnetic state.", "slab": "The slab was cut from the bulk crystal, with five planes of Si. Its lowest layers are held at the bulk's places, and their cut bonds are capped with OH. Its top was annealed with the learned potential PET-MAD-S 1.6, and r²SCAN+rVV10 then chose among several forms. Its cell has 35 Si, 84 O and 28 H, and one adsorbate on one side, which is 0.70 per nm².", "search": "The learned potential PET-MAD with D3 and another learned potential proposed poses from 208 starts and 48 further moves. DFT took a few steps in 10 trials, and went on to relax 3. The search was for the whole molecule, and didn't look for its reactions, whose products may lie much lower. Starts were put in contact, so a barrier may lie between the gas and a structure here.", "known_errors": "Against 14 measured energies of small molecules on hydroxylated silica, r²SCAN+rVV10 failed our check. It missed them by 0.51 eV on average (95% of their mean), mostly binding too strongly, and changes between like cases by 0.30 eV (326%). The other methods' errors in the energies were 83% in rev-vdW-DF2, 78% in RPBE-D3, 101% in HSE06-D3 and 93% in ωB97M-V. All but one of those cases set a powder against the best site of a small patch of glass, which has deep hollows and strained Si. They leave out additions across a Si–O bond, by a rule made after the first results. On quartz, the one crystal, r²SCAN+rVV10's error was 5%. None of those adsorbates had Cl or Nb. In 76 adsorptions of molecules on silicon and, less often, its oxide and nitride, mostly weak ones, the mean differences from our values corrected to CCSD(T) were 8% (0.05 eV) for r²SCAN+rVV10, 10% for rev-vdW-DF2, 12% for ωB97M-V, 15% for RPBE-D3 and 17% for HSE06-D3. In 70 random cases, two searches that were at least as thorough as this one differed by over 0.05 eV in five (by up to 1.2 eV, or about 50%), and in a sixth only one of them found a minimum with the molecule whole. So a lower structure is missed in a few per cent or more. In 25 cases, 1.3 to 2 times the area moved the energy by 0.02 eV on average (1%), and 0.19 at most. In 27 cases on nine crystalline faces, a slab half as thick again moved it by 0.01 eV on average (1%) and 0.08 at most, but on rutile TiO₂(110) the thickness moved it by up to 0.3 eV (12%).", "adsorption_energy_eV": {"r²SCAN+rVV10": -0.95, "rev-vdW-DF2": -0.74, "RPBE-D3": -0.66, "HSE06-D3": -0.94, "ωB97M-V": -1.0}, "agreement": "The 5 functionals agree on the sign. They span 0.34 eV, or 36% of r²SCAN+rVV10's value.", "log10_of_the_desorption_rate_per_s": {"about": "Only an estimate, which takes the binding energy for the barrier. Its prefactor of 1e16 per second is assumed, and could be off by two or three powers of ten. Each 0.1 eV of error in the energy is about another, and r²SCAN+rVV10 mostly binds too strongly, so the true rate is probably higher, and may lie outside the range. A reaction may come first.", "150 °C": {"r²SCAN+rVV10": 5, "range_over_the_functionals": [4, 8]}, "300 °C": {"r²SCAN+rVV10": 8, "range_over_the_functionals": [7, 10]}}, "in_r²SCAN+rVV10": {"geometry": {"about": "A bond here is a distance within 0.4 Å of the sum of two covalent radii, or 0.3 Å with H.", "binding": "Its Nb is bonded to 1 O of the surface. It accepts 1 hydrogen bond.", "bonds_to_the_surface": {"adsorbate Nb (which had bonds to 5 Cl) to surface O (which had bonds to 1 H and 1 Si)": {"ang": [2.32], "bond_index_ICOBI": [0.27]}}, "hydrogen_bonds_ang": [{"surface O–H···Cl": 2.19}], "height_of_its_lowest_Cl_over_the_outermost_O_ang": 1.95, "its_most_changed_bonds_free_and_adsorbed_ang": {"Nb–Cl": [[2.273, 2.345], [2.324, 2.383], [2.272, 2.314], [2.272, 2.256]]}, "largest_move_in_the_slab_but_for_H_ang": {"O": 0.64}, "shortest_distance_to_its_periodic_images_ang": 8.24}, "parts_of_the_energy_eV": {"straining_the_slab": 0.37, "straining_the_adsorbate": 0.4, "joining_the_two_in_those_shapes": -1.72}, "rVV10's_term_within_the_whole_eV": -0.44, "bader_charges_e": {"net_on_the_adsorbate's_atoms": -0.03, "at_its_closest_bonds_before_and_after": {"adsorbate Nb (which had bonds to 5 Cl)": [2.41, 2.49], "surface O (which had bonds to 1 H and 1 Si)": [-1.47, -1.47]}}, "dipole_of_the_free_adsorbate_debye": 0.01, "shift_of_the_vacuum_level_on_adsorption_eV": 0.15, "vibrations": {"about": "Harmonic and unscaled. The slab is fixed but for atoms bonded to the adsorbate (unless 6.5 or more times as heavy as their partner), so some modes are partly the slab's. The zero-point change is with all of it fixed. The adsorbed list has only modes with over 12% of their kinetic energy on the adsorbate, so it may lack the Nb–O stretching against the surface, in which mostly the slab's lighter atom moves. Modes against the surface are rough, and those under 100 cm⁻¹ aren't listed.", "free_per_cm": [433, 431, 396, 392, 320, 182, 182, 176, 147, 147], "adsorbed_per_cm": [422, 388, 380, 353, 299, 191, 170, 166, 157, 142, 132, 107], "change_of_zero_point_energy_on_adsorption_eV": 0.02}, "other_relaxed_structures": [{"binding": "No atom of it is within bonding distance of the surface, and it has no ordinary hydrogen bond.", "energy_from_the_same_zero_eV": -0.48}], "structure": {"about": "In Å, from the slab's nearest atom, with z along the outward normal.", "cell_ang": [[12.878, 0.0, 0.0], [-6.439, 11.153, 0.0], [0.0, 0.0, 30.0]], "adsorbate": ["Nb -0.09 -2.61 2.11", "Cl 1.91 -1.58 1.44", "Cl 0.07 -2.18 4.32", "Cl -2.10 -3.75 2.11", "Cl 1.02 -4.65 2.15", "Cl -1.29 -0.61 1.65"], "nearest_atoms_of_the_slab": ["H 0.00 0.00 0.00", "O -0.30 -2.80 -0.19", "H -1.26 -2.76 -0.44", "H 1.18 -5.35 -0.60", "H -3.51 -3.65 -0.54", "H 2.52 0.79 -0.34", "O 0.47 0.44 -0.73", "O 1.59 -4.53 -0.94", "O -3.08 -2.81 -0.81", "O 1.85 -2.19 -1.86", "H 4.70 -2.04 -0.45", "H 3.44 -4.01 -0.39", "O 0.74 -7.04 -0.38", "O -3.90 -5.40 -0.40", "O 3.47 1.00 -0.37", "Si 0.72 -3.26 -1.43", "H -2.12 2.39 -0.40", "H -0.22 -7.20 -0.38", "O 4.39 -3.80 -0.39", "O -1.17 2.59 -0.39", "O -2.64 -0.60 -1.91", "O 5.11 -1.17 -0.65"]}}, "orbital_levels_from_the_vacuum_eV": {"about": "A thin slab's edges differ from a thick crystal's, and may be those of either face. An empty level within 1.2 eV of the vacuum is left out.", "r²SCAN+rVV10": {"clean_slab_over_the_whole_zone": {"highest_filled": -8.37, "lowest_empty": -1.91}, "free_adsorbate": {"highest_filled": -8.13, "lowest_empty": -4.95}, "with_the_adsorbate_on_the_mesh": {"highest_filled": -7.93, "lowest_empty": -5.01, "shares_of_those_on_the_adsorbate": [0.96, 0.96]}}, "HSE06": {"clean_slab_over_the_whole_zone": {"highest_filled": -9.29, "lowest_empty": -1.64}, "free_adsorbate": {"highest_filled": -8.76, "lowest_empty": -4.71}, "with_the_adsorbate_on_the_mesh": {"highest_filled": -8.54, "lowest_empty": -4.75, "shares_of_those_on_the_adsorbate": [0.97, 0.97]}}}, "runs_below": "They are those on the slab with its adsorbate, and any that ran out of memory. The references' had like inputs, and are left out with their warnings. The first steps were stopped after six on purpose, which the DFT code can call a failure.", "run_times": ["relaxations with a learned potential, and not DFT (153 atoms): 26 s on one shared H100.", "search for poses with the learned potential PET-MAD-S 1.6.0 and D3 (153 atoms): 2,053 s on 16 vCPUs (AMD EPYC).", "r²SCAN+rVV10 first steps from several poses in the DFT code, 3 runs (153 atoms): 140 to 803 s each on 8 vCPUs (AMD EPYC, Intel Xeon).", "r²SCAN+rVV10 relaxation, 3 runs (153 atoms): 86 to 353 s each on 8 vCPUs (AMD EPYC, Intel Xeon).", "r²SCAN+rVV10 forces at displaced structures, for vibrations, in the DFT code (153 atoms): 1,175 s on 8 vCPUs (AMD EPYC).", "r²SCAN+rVV10 single point, 2 runs (153 atoms): 235 to 245 s each on 8 vCPUs (AMD EPYC, Intel Xeon).", "rev-vdW-DF2 and RPBE single points (153 atoms): 31 s on 8 vCPUs (AMD EPYC).", "HSE06 single point (153 atoms): 330 s on 8 vCPUs (AMD EPYC).", "run in the DFT code that needed more memory: 384 s on 8 vCPUs (AMD EPYC).", "ωB97M-V single point (153 atoms): 1,119 s on 16 vCPUs (Intel Xeon)."]}